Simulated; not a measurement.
{"formula": "Sc2(CN2)3", "space_group": "R-3c", "property": "vacancy", "of": {"defect": "N vacancy", "charge": 0}, "method": {"name": "r²SCAN supercell, relaxed in a fixed cell", "program": "dft", "known_error": "In 25 pure metals the vacancy's energy was 0.3 eV from the measured one on average and up to 1.1 eV off, and five vacancies other than O's in compounds with a gap were 0.2 to 1.1 eV too low; no alloy or metallic compound was checked, and of magnetic compounds only two oxides, whose O vacancies were 0.3 and 0.9 eV too high."}, "notes": ["It is in a supercell of 66 atoms that repeats every 10.2 Å.", "In the compound the chemical potential of N is at most its element's, and wherever it is lower, the vacancy costs less by as much.", "Only the neutral defect was calculated, though in a crystal with a gap a charged one may cost less.", "The remaining notes are on the crystal's structure and ground state.", "The gap in r²SCAN is typically 20 to 30% too narrow, by our tests."], "structure": {"cell": {"a": 5.958, "c": 28.96}, "sites": [["Sc", "12c", 0, 0, 0.1649], ["C", "18e", 0.3026, 0, 0.25], ["N", "36f", 0.0011, 0.4021, 0.957]], "relaxed_in": "r²SCAN", "starting_structure": "a calculated one from the Materials Project"}, "values": {"formation_energy_with_its_atom_put_in_its_element_eV": 3.38, "the_same_with_no_atom_moved_eV": 4.04, "element_as": "N₂ molecules", "change_of_net_moment_muB": 1.0}, "ground_state": {"method": "r²SCAN", "program": "dft", "energy_above_hull_meV_per_atom": 0, "magnetic_order": "none"}, "notes_on_the_results": {"notes": ["Relaxing moves the nearest atom, C, by 0.27 Å inwards. The distances that shorten by 0.4 Å or more, to under 3.6 Å, are 1 C–Sc from 3.15 to 2.42 Å, 1 N–Sc from 4.27 to 3.60 Å and 1 C–N from 3.69 to 3.24 Å.", "The crystal's gap in r²SCAN is 3.68 eV, and the vacancy leaves 1.0 electrons in it, about 2.9 eV above the valence band. Its empty levels lie down to about 0.2 eV under the conduction band.", "A learned potential (PET-OMat) gave DFT its first guess, and found no other low minimum by pushing the atoms around this vacancy. From the undistorted crystal, DFT reached the same energy."]}, "run_times": {"this_property": ["The learned potential PET-OMat, relaxations of a supercell with a vacancy (65 atoms, 1 defect position): 98 s on 16 vCPUs (AMD EPYC).", "r²SCAN relaxation in a fixed cell, 5 runs (8 k-points): from 27 s (65 atoms, 10 steps) to 44 s (65 atoms, spin-polarised, 6 steps) on 16 vCPUs, summing to 3.0 min.", "r²SCAN single point, 6 runs (65 atoms, spin-polarised): from 20 s (8 k-points) to 65 s (3×3×3 k-mesh) on 16 vCPUs (AMD EPYC), summing to 3.0 min.", "r²SCAN single point, 2 runs (22 atoms): 7 s (24 k-points) and 13 s (81 k-points) on 4 vCPUs (AMD EPYC).", "Together these used 2.0 vCPU-hours.", "Its runs, timed or not, include those on the perfect crystal, but not any shared ones behind its element's energy."]}}